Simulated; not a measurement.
{"formula": "Gd2CBr2", "space_group": "P-3m1", "property": "magnetic ordering temperature, exchange couplings and magnons", "method": {"name": "r²SCAN+rVV10 fit to collinear orders' energies, with a classical Monte Carlo", "program": "The DFT code and UppASD 6.0.2", "known_error": "Our tests had too few crystals with such spins to give its error."}, "notes": ["These values belong to the calculated collinear order, which may well not be the real one, and another order would have others.", "The couplings are from the energies of collinear orders, with the relaxed crystal held. 14 runs were made, in cells of up to 20 atoms. The k-meshes have 48 to 144 points.", "The model leaves out anisotropy, which can hold a collinear order against a small gain.", "The Curie–Weiss temperature is much rougher than an ordering temperature, and can have the wrong sign where couplings compete.", "A coupling's neighbours are the number of such pairs that an atom of its first site has, on average.", "With the same couplings, quantum spins S would have mean-field and Curie–Weiss temperatures (S + 1)/S times as large as these classical ones.", "The model leaves out the spins' dipolar energy, which matters where they order at a few kelvin.", "The remaining notes are on the crystal's structure and ground state.", "r²SCAN+rVV10 can choose the wrong magnetic order, or give one to a crystal that really has none."], "caution": "Some of these results are doubtful; see the notes after them.", "structure": {"cell": {"a": 3.794, "c": 9.787}, "sites": [["Gd", "2d", "1/3", "2/3", 0.1387], ["C", "1a", 0, 0, 0], ["Br", "2d", "1/3", "2/3", 0.6635]], "relaxed_in": "r²SCAN+rVV10", "starting_structure": "a calculated one from the Alexandria database"}, "values": {"curie_temperature_K": null, "mean_field_temperature_K": null, "curie_weiss_temperature_K": 23, "model_keeps_the_order": false, "magnon_bandwidth_meV": null, "mean_spins_with_what_they_induce_μB": {"Gd": 7.0}, "chief_couplings": [{"pair": "Gd–Gd", "distance_Å": 3.49, "neighbours": 3, "J_meV": 2.51}, {"pair": "Gd–Gd", "distance_Å": 3.79, "neighbours": 6, "J_meV": 0.31}, {"pair": "Gd–Gd", "distance_Å": 5.15, "neighbours": 3, "J_meV": -1.34}, {"pair": "Gd–Gd", "distance_Å": 6.4, "neighbours": 6, "J_meV": 0.08}]}, "ground_state": {"method": "r²SCAN+rVV10", "program": "dft", "energy_above_hull_meV_per_atom": 15, "magnetic_order": "ferromagnetic", "kind_of_order_is_decided_in_this_method": false}, "notes_on_the_results": {"notes": ["They are fitted to E = −Σ J e·e over pairs of unit vectors, so a positive J favours parallel spins. There are 6 couplings, out to 7.4 Å, which take in those of longer bonds. Of the couplings, 2 are too small to tell from none, and taken as none. The fit misses the energies by 0.03 meV per spin, where those energies span 6.7 meV per spin.", "All of one atom's couplings add up to: Gd +5.89 meV.", "Cooled in UppASD, the model ends in a spiral or canted state, 0.09 meV per spin below this order. That gain is 3.1% of the cooled state's energy. In that state the Gd–Gd pairs at 3.49 Å that are parallel in this order have a mean cosine of +0.34, and the Gd–Gd pairs at 5.15 Å that are parallel in this order have a mean cosine of −1.00.", "In a classical Monte Carlo (UppASD) the cooled state orders at 4.5 K, against 23 K in mean field. Since that state isn't the collinear order that was calculated, neither of its temperatures is given as a value. In one direction its order has next to no stiffness, since its layers or chains are hardly coupled or since couplings cancel, and a lone layer or chain of such spins never quite orders. So the Monte Carlo's figure is only an estimate: the temperature at which the order spreads across the finite sample that was simulated, or across one of its layers. Whether and where the real crystal orders would depend on its anisotropy and on quantum fluctuations, which are left out.", "The remaining notes are on the crystal's structure and ground state.", "The magnetic order is undecided, since the lowest states are too close to rank with confidence.", "The gap depends on the order: in r²SCAN+rVV10 and on the same k-points, another state, with opposed spins and no net moment, has a gap that is 0.44 eV wider.", "At its size, the gap in r²SCAN+rVV10 is typically 20 to 40% too narrow, by our tests, and can be under half the real one."]}, "run_times": {"this_property": ["r²SCAN+rVV10 single point, 8 runs (spin-polarised): from 8 s (5 atoms, 144 k-points) to 18 s (10 atoms, 72 k-points) on 4 vCPUs (Intel Xeon), summing to 1.9 min.", "r²SCAN+rVV10 single point, 6 runs (spin-polarised): from 5 s (10 atoms, 100 k-points) to 19 s (20 atoms, 48 k-points) on 16 vCPUs, summing to 59 s.", "UppASD, classical Heisenberg Monte Carlo temperature scan with the model's ground state (2 spins and 18 couplings per cell, supercells of some thousands of spins): 39 s on 16 vCPUs (AMD EPYC).", "Together these used 34 vCPU-minutes."]}}